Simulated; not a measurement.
{"formula": "AgTiMoO6", "space_group": "P1", "property": "orbital make-up of the electronic states", "method": {"name": "r²SCAN, with Löwdin's projections of the states", "program": "our DFT code", "known_error": "In our tests on 61 crystals, our DFT code and VASP agreed within 0.05 eV on a centre and 1 point on a share nine times in ten, but another choice of orbitals often changes a share by 10 to 60% of itself, and typically moves a centre by 0.1 eV, or by 0.3 for an early metal's d and 0.7 for a metal's p."}, "notes": ["Our DFT code projects the states on free atoms' orbitals, made orthogonal by Löwdin's method, and our own script averages over energy, so counts and shares are approximate.", "A shell's centre is the mean energy of the middle 80% of its filled states, over all its element's atoms, and its marks are the means around their 10% and 90% points. Its count includes its share of the bonds, so a formally empty shell has one too.", "What a shell has below the lowest energy that is counted, as in the 2s bands of N, O and F, is left out, so its count can be short.", "Energies are from the valence-band top, and states are counted down to −12 eV. A shell may have gaps between its marks, so its centre is a mean and needn't be a level. Weight in a distant band can pull a mark far out, and the centre too.", "The shares of the highest filled and the lowest empty state are means over any states that are degenerate with them. Those within 0.3 eV can differ, since a flatter band nearby can outweigh that state.", "The rest of the states lies in shells that aren't named, such as most elements' outer s, or in no orbital, as between the atoms. Most metals' empty p shells aren't projected on, so their neighbours' counts and shares take in part of that weight.", "The remaining notes are on the crystal's structure and ground state.", "r²SCAN can choose the wrong magnetic order, or give one to a crystal that really has none."], "caution": "The crystal's structure or ground state is in some doubt; see the notes after the results.", "structure": {"cell": {"a": 4.776, "b": 5.063, "c": 5.097, "alpha": 117.47, "beta": 93.74, "gamma": 93.27}, "sites": [["Ag", "1a", 0, 0, 0], ["Ti", "1a", 0.5609, 0.6694, 0.3376], ["Mo", "1a", 0.4619, 0.331, 0.6593], ["O", "1a", 0.2795, 0.5983, 0.6009], ["O", "1a", 0.283, 0.9848, 0.3486], ["O", "1a", 0.2957, 0.3365, 0.9819], ["O", "1a", 0.7276, 0.6511, 0.0103], ["O", "1a", 0.7292, 0.0171, 0.6588], ["O", "1a", 0.7302, 0.3943, 0.4165]], "relaxed_in": "r²SCAN", "starting_structure": "a calculated one from the Alexandria database"}, "values": {"filled_shells": {"Ag 4d": {"electrons_per_atom": 9.4, "centre_eV": -2.82, "lower_mark_eV": -5.0, "upper_mark_eV": -1.0}, "Ti 3d": {"electrons_per_atom": 2.0, "centre_eV": -3.48, "lower_mark_eV": -5.6, "upper_mark_eV": -1.4}, "Mo 4d": {"electrons_per_atom": 3.3, "centre_eV": -4.9, "lower_mark_eV": -6.0, "upper_mark_eV": -2.4}, "O 2p": {"electrons_per_atom": 4.8, "centre_eV": -3.08, "lower_mark_eV": -5.6, "upper_mark_eV": -1.1}}, "shares_within_0.3_eV_of_the_valence_band_top_percent": {"O 2p": 55, "Ag 4d": 33, "Mo 4d": 3, "Ti 3d": 3, "the rest": 5}, "shares_within_0.3_eV_of_the_conduction_band_bottom_percent": {"O 2p": 43, "Ag 4d": 41, "Mo 4d": 6, "Ti 3d": 4, "the rest": 5}, "shares_of_the_highest_filled_state_percent": {"O 2p": 57, "Ag 4d": 32, "Mo 4d": 3, "Ti 3d": 2, "the rest": 6}, "shares_of_the_lowest_empty_state_percent": {"Ag 4d": 41, "O 2p": 39, "Mo 4d": 8, "Ti 3d": 6, "the rest": 6}}, "ground_state": {"method": "r²SCAN", "program": "our DFT code", "energy_above_hull_meV_per_atom": 82, "magnetic_order": "antiferromagnetic"}, "notes_on_the_results": {"notes": ["The remaining notes are on the crystal's structure and ground state.", "Without a U, the gap in r²SCAN of a compound with moments on an open d shell can be several times too narrow."]}, "run_times": {"this_property": ["Our DFT code, r²SCAN single point with density of states (18 atoms, 144 k-points, 924-point k-mesh for the density of states, spin-polarised): 1.9 min on 16 vCPUs (AMD EPYC)."]}}